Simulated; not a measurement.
{"material": "amorphous Ta₂Zr₂O₉ on Si", "family": "amorphous insulators on silicon, germanium and other cubic channels", "design": {"channel": "Si", "host": "Zr", "guest": "Ta", "share": 0.5, "nitrogen": 0}, "what": "one periodic stack of amorphous Ta₂Zr₂O₉ and Si(001), with two interfaces", "formula": "Ta16Zr16O88Si88", "method": "A stack is periodic, with two abrupt interfaces on Si(001), and has no native oxide, interlayer, hydrogen or fixed charge. The insulator has just enough extra anions to take the electrons of the faces' cut bonds. The insulator was melted and quenched between the faces by the learned potential PET-MAD, with every mass set to 25 u, under restraints that keep the channel whole, its back bonds free of anions, the anions apart and the film unpolarised. Then r²SCAN relaxed it for up to about eight steps at one k-point, with the channel's inner planes held, and lined up the two sides by the potentials at their atoms. The insulator's edges are medians over 6 cells of the glass alone, which PET-MAD quenched and r²SCAN relaxed. They are from PBE0 with 1/ε∞ of exact exchange, in one snapshot of PET-MAD's zero-point and 300 K vibrations. The channel's edges are HSE06's at r²SCAN's lattice, with the valence edge raised as spin–orbit coupling raises r²SCAN's. The code is our DFT code, but for the channel's lattice and spin–orbit shift and the glass's ε∞, which are VASP's.", "check_against_measurements": {"summary": "This method failed its check, against internal photoemission from one group on 12 channels and photoemission from seven groups on silicon. Between channels, a change in the insulator's conduction edge over the channel's valence edge was 0.68 eV off (root mean square), where 0.5 was allowed and predicting no change gives 0.70. A change of insulator was 0.69 eV off for electrons, against 0.64, and 0.87 for holes, against 0.92. Without silica, both were about twice as far off as predicting no change. Against internal photoemission, the conduction edges of insulators other than silica lay 0.5 eV too low on silicon, on average, and 0.5 eV too high on germanium. Barriers for holes were 0.7 eV too high on average, and Al₂O₃'s and HfO₂'s on silicon 0.9 to 2.3 eV too high. Nine of the alloy channels weren't compared, SiGe among them. The channel's gap, which the barrier for electrons subtracts, is unchecked, as are the density, the permittivity and the bonds.", "properties": {}}, "caveats": ["The potential feels no long-range field, and it sets where the ions near the interface end up, and so the interface's dipole. Melting eight pairs again in r²SCAN moved their mean barriers by up to 0.7 eV, and the standard errors leave that out.", "A stack has a gap if r²SCAN gives it over 0.3 eV at its one k-point. The others are averaged in, and the mean is unsound if they are the majority.", "By our own rule, a cell is partly crystallised if its cations' strongest Bragg peak is over half a perfect crystal's. Glassy ones have 0.15 to 0.4 of it, and some lie between.", "The hybrid's gaps of these glasses can miss those of real films by about 2 eV either way. Silica's is 9.9 eV against a measured 8.9 (Afanas'ev and Stesmans, 2000)."], "against_photoemission": "This very pair wasn't compared. In the check's Ta₂O₅ on Si, the barrier for holes is 0.53 eV above one group's measured value. In the check's ZrO₂ on Si, the insulator's conduction edge over the channel's valence edge is 0.57 eV below the median of 3 series of measurements (whose values span 1.0 eV), and the barrier for holes is 0.30 eV above the median of 3 series of measurements (whose values span 0.6 eV). This design may miss by another amount.", "this_stack": {"electron_barrier_ev": 0.766, "hole_barrier_ev": 3.669, "r2scan_gap_at_one_k_point_ev": 0.73}, "mean_of_all_stacks": {"electron_barrier_ev": 0.8, "hole_barrier_ev": 3.636, "percent_with_a_gap": 100.0}, "partly_crystallised": false, "strongest_bragg_peak_of_the_cations": 0.285, "mean_atom_of_the_channel_faces": {"bonds_to_insulator_anions": 2.0, "bonds_to_insulator_cations": 0.0, "bonds_along_the_face": 0.0, "share_with_under_four_bonds": 0.0}, "largest_force_left_ev_angstrom": 0.123, "quench_ps": 13.8, "structure_from_learned_potential": {"lattice_angstrom": [[10.88, 0.0, 0.0], [0.0, 10.88, 0.0], [0.0, 0.0, 29.584]], "sites_fractional": [["Si", 0.026, 0.0124, 0.4558], ["Si", 0.227, 0.2205, 0.4616], ["Si", 0.9705, 0.4919, 0.4574], ["Si", 0.2542, 0.7744, 0.4633], ["Si", 0.477, 0.9688, 0.4615], ["Si", 0.7771, 0.2724, 0.4687], ["Si", 0.5247, 0.5126, 0.4593], ["Si", 0.7282, 0.7189, 0.4581], ["Si", 0.1236, 0.3754, 0.4179], ["Si", 0.376, 0.1205, 0.416], ["Si", 0.1294, 0.8748, 0.4094], ["Si", 0.3684, 0.6226, 0.4193], ["Si", 0.631, 0.368, 0.4158], ["Si", 0.8725, 0.1249, 0.4182], ["Si", 0.6227, 0.8696, 0.4153], ["Si", 0.8658, 0.6206, 0.4081], ["Si", 0.9982, 0.2499, 0.37], ["Si", 0.2545, 0.0018, 0.3663], ["Si", 0.9983, 0.7488, 0.367], ["Si", 0.2485, 0.4987, 0.3704], ["Si", 0.5002, 0.2478, 0.3699], ["Si", 0.7485, 0.9999, 0.3704], ["Si", 0.4948, 0.7458, 0.3695], ["Si", 0.7441, 0.4927, 0.3655], ["Si", 0.125, 0.125, 0.3218], ["Si", 0.375, 0.375, 0.3218], ["Si", 0.125, 0.625, 0.3218], ["Si", 0.375, 0.875, 0.3218], ["Si", 0.625, 0.125, 0.3218], ["Si", 0.875, 0.375, 0.3218], ["Si", 0.625, 0.625, 0.3218], ["Si", 0.875, 0.875, 0.3218], ["Si", 0.0, 0.0, 0.2758], ["Si", 0.25, 0.25, 0.2758], ["Si", 0.0, 0.5, 0.2758], ["Si", 0.25, 0.75, 0.2758], ["Si", 0.5, 0.0, 0.2758], ["Si", 0.75, 0.25, 0.2758], ["Si", 0.5, 0.5, 0.2758], ["Si", 0.75, 0.75, 0.2758], ["Si", 0.125, 0.375, 0.2298], ["Si", 0.375, 0.125, 0.2298], ["Si", 0.125, 0.875, 0.2298], ["Si", 0.375, 0.625, 0.2298], ["Si", 0.625, 0.375, 0.2298], ["Si", 0.875, 0.125, 0.2298], ["Si", 0.625, 0.875, 0.2298], ["Si", 0.875, 0.625, 0.2298], ["Si", 0.0, 0.25, 0.1839], ["Si", 0.25, 0.0, 0.1839], ["Si", 0.0, 0.75, 0.1839], ["Si", 0.25, 0.5, 0.1839], ["Si", 0.5, 0.25, 0.1839], ["Si", 0.75, 0.0, 0.1839], ["Si", 0.5, 0.75, 0.1839], ["Si", 0.75, 0.5, 0.1839], ["Si", 0.125, 0.125, 0.1379], ["Si", 0.375, 0.375, 0.1379], ["Si", 0.125, 0.625, 0.1379], ["Si", 0.375, 0.875, 0.1379], ["Si", 0.625, 0.125, 0.1379], ["Si", 0.875, 0.375, 0.1379], ["Si", 0.625, 0.625, 0.1379], ["Si", 0.875, 0.875, 0.1379], ["Si", 0.9994, 0.9989, 0.0922], ["Si", 0.2502, 0.2537, 0.0906], ["Si", 0.9964, 0.5014, 0.0908], ["Si", 0.2493, 0.7554, 0.0928], ["Si", 0.5004, 0.9966, 0.0908], ["Si", 0.7515, 0.2522, 0.0922], ["Si", 0.497, 0.5007, 0.093], ["Si", 0.7497, 0.7545, 0.0898], ["Si", 0.1233, 0.3807, 0.0441], ["Si", 0.377, 0.1247, 0.0458], ["Si", 0.1255, 0.8773, 0.0456], ["Si", 0.3743, 0.6303, 0.0489], ["Si", 0.6261, 0.3809, 0.0477], ["Si", 0.8785, 0.1273, 0.047], ["Si", 0.6243, 0.8769, 0.0412], ["Si", 0.8785, 0.6317, 0.0433], ["Si", 0.0179, 0.2331, 0.9997], ["Si", 0.2244, 0.0278, 0.0011], ["Si", 0.0257, 0.7372, 0.9967], ["Si", 0.2324, 0.5309, 0.0023], ["Si", 0.5286, 0.2302, 0.0044], ["Si", 0.7381, 0.0271, 0.9997], ["Si", 0.5126, 0.7257, 0.9989], ["Si", 0.7258, 0.5276, 0.0016], ["O", 0.52, 0.7897, 0.7151], ["O", 0.8144, 0.6587, 0.6154], ["O", 0.5493, 0.4909, 0.8018], ["O", 0.4358, 0.7236, 0.8007], ["O", 0.9874, 0.45, 0.8805], ["O", 0.5169, 0.3359, 0.6844], ["Ta", 0.7565, 0.075, 0.6896], ["O", 0.2984, 0.4224, 0.7124], ["O", 0.7794, 0.4639, 0.9549], ["O", 0.0209, 0.0284, 0.8896], ["Ta", 0.732, 0.9894, 0.8031], ["O", 0.624, 0.0601, 0.7293], ["Zr", 0.6417, 0.3335, 0.8272], ["O", 0.0955, 0.4344, 0.631], ["O", 0.9234, 0.8584, 0.5821], ["Ta", 0.4068, 0.3921, 0.915], ["Ta", 0.0779, 0.0662, 0.8313], ["O", 0.533, 0.0016, 0.5114], ["Ta", 0.9045, 0.5859, 0.8415], ["Zr", 0.9734, 0.7584, 0.5248], ["Zr", 0.4615, 0.9653, 0.7253], ["O", 0.2978, 0.5082, 0.5571], ["O", 0.7184, 0.3985, 0.6381], ["O", 0.6488, 0.145, 0.6424], ["O", 0.8757, 0.1283, 0.6115], ["O", 0.9973, 0.5851, 0.4982], ["O", 0.3951, 0.0649, 0.6033], ["O", 0.7207, 0.9557, 0.8703], ["O", 0.9738, 0.7308, 0.7463], ["Zr", 0.7526, 0.2651, 0.5879], ["O", 0.7429, 0.2362, 0.521], ["O", 0.7715, 0.4627, 0.8584], ["O", 0.4918, 0.4374, 0.5049], ["O", 0.9709, 0.8104, 0.9541], ["O", 0.8578, 0.2027, 0.7077], ["O", 0.2909, 0.5311, 0.8035], ["Zr", 0.3982, 0.1533, 0.8206], ["Ta", 0.7053, 0.7516, 0.648], ["Ta", 0.3994, 0.4236, 0.7687], ["O", 0.6229, 0.1196, 0.8236], ["O", 0.1234, 0.132, 0.9869], ["O", 0.9462, 0.4678, 0.7797], ["Ta", 0.6201, 0.4739, 0.6802], ["O", 0.0833, 0.6135, 0.8309], ["O", 0.0344, 0.2578, 0.8231], ["O", 0.4338, 0.7594, 0.9538], ["O", 0.3274, 0.8871, 0.6809], ["O", 0.2988, 0.809, 0.8722], ["Zr", 0.3529, 0.6972, 0.6971], ["Zr", 0.2428, 0.0236, 0.6486], ["O", 0.2538, 0.3858, 0.8825], ["Ta", 0.9491, 0.5274, 0.6148], ["O", 0.4454, 0.0239, 0.8723], ["Zr", 0.4823, 0.9288, 0.5706], ["O", 0.7454, 0.7066, 0.7091], ["O", 0.3657, 0.872, 0.4752], ["Ta", 0.8749, 0.5921, 0.7372], ["Ta", 0.3885, 0.8976, 0.916], ["O", 0.0551, 0.9479, 0.6789], ["O", 0.5472, 0.2793, 0.5831], ["Ta", 0.9462, 0.2694, 0.7631], ["O", 0.6415, 0.8554, 0.7905], ["O", 0.8291, 0.9771, 0.7431], ["Ta", 0.9663, 0.98, 0.6202], ["O", 0.1224, 0.1177, 0.4738], ["O", 0.7833, 0.639, 0.7956], ["O", 0.2685, 0.6475, 0.6422], ["Zr", 0.6114, 0.0861, 0.9006], ["O", 0.1792, 0.7463, 0.5108], ["O", 0.7922, 0.2671, 0.7914], ["O", 0.6208, 0.6259, 0.9862], ["O", 0.0466, 0.6466, 0.5835], ["O", 0.9536, 0.2797, 0.9524], ["O", 0.4755, 0.2684, 0.9554], ["O", 0.9029, 0.9556, 0.821], ["O", 0.7226, 0.4792, 0.73], ["O", 0.7993, 0.7553, 0.504], ["O", 0.878, 0.7207, 0.8763], ["Ta", 0.1811, 0.3454, 0.6751], ["O", 0.4934, 0.2677, 0.8691], ["O", 0.6454, 0.1443, 0.9867], ["O", 0.1643, 0.1765, 0.67], ["O", 0.062, 0.3455, 0.721], ["O", 0.5824, 0.6219, 0.6466], ["O", 0.1295, 0.6311, 0.9836], ["O", 0.5021, 0.28, 0.778], ["O", 0.8831, 0.4043, 0.5795], ["O", 0.3667, 0.7986, 0.5715], ["O", 0.9288, 0.5395, 0.6797], ["O", 0.1255, 0.0028, 0.5967], ["O", 0.7914, 0.9975, 0.9495], ["O", 0.8065, 0.9236, 0.6586], ["Zr", 0.2538, 0.7251, 0.8119], ["Zr", 0.8901, 0.9024, 0.9014], ["O", 0.2813, 0.3056, 0.7957], ["O", 0.3166, 0.4697, 0.9637], ["O", 0.8793, 0.3812, 0.474], ["O", 0.2885, 0.2569, 0.51], ["O", 0.9881, 0.9242, 0.4969], ["Zr", 0.0064, 0.9123, 0.747], ["Ta", 0.4728, 0.2154, 0.64], ["Ta", 0.851, 0.3668, 0.9107], ["O", 0.6208, 0.6219, 0.4735], ["O", 0.539, 0.9658, 0.9429], ["O", 0.4, 0.1135, 0.6861], ["O", 0.74, 0.2446, 0.8915], ["O", 0.51, 0.5058, 0.8986], ["O", 0.4789, 0.5586, 0.725], ["Zr", 0.3889, 0.3561, 0.5503], ["O", 0.2705, 0.9718, 0.9527], ["O", 0.026, 0.1058, 0.7646], ["O", 0.6073, 0.8612, 0.6127], ["O", 0.3312, 0.3107, 0.6229], ["Zr", 0.1492, 0.4197, 0.8326], ["Zr", 0.5879, 0.6746, 0.7724], ["Zr", 0.2406, 0.6643, 0.5764], ["O", 0.381, 0.0094, 0.7794], ["O", 0.2307, 0.1138, 0.8483], ["O", 0.13, 0.911, 0.8012], ["O", 0.2336, 0.7308, 0.744]]}, "structure_after_r2scan": {"lattice_angstrom": [[10.88, 0.0, 0.0], [0.0, 10.88, 0.0], [0.0, 0.0, 29.584]], "sites_fractional": [["Si", 0.032, 0.0144, 0.4566], ["Si", 0.2277, 0.2262, 0.4628], ["Si", 0.9736, 0.4914, 0.4547], ["Si", 0.2649, 0.7745, 0.466], ["Si", 0.4804, 0.9734, 0.4607], ["Si", 0.7812, 0.2734, 0.4664], ["Si", 0.5292, 0.5138, 0.4576], ["Si", 0.7313, 0.7188, 0.4566], ["Si", 0.126, 0.3751, 0.4171], ["Si", 0.3741, 0.1225, 0.417], ["Si", 0.137, 0.8756, 0.4117], ["Si", 0.3717, 0.6238, 0.4198], ["Si", 0.6334, 0.3678, 0.4152], ["Si", 0.8767, 0.1239, 0.4184], ["Si", 0.6247, 0.8711, 0.4153], ["Si", 0.8679, 0.6214, 0.4069], ["Si", 0.9996, 0.2498, 0.3696], ["Si", 0.2558, 0.0024, 0.3663], ["Si", 0.0023, 0.7514, 0.3675], ["Si", 0.25, 0.5003, 0.3701], ["Si", 0.5008, 0.2477, 0.3697], ["Si", 0.7502, 0.0013, 0.37], ["Si", 0.4961, 0.7473, 0.3694], ["Si", 0.7451, 0.4934, 0.3648], ["Si", 0.125, 0.125, 0.3218], ["Si", 0.375, 0.375, 0.3218], ["Si", 0.125, 0.625, 0.3218], ["Si", 0.375, 0.875, 0.3218], ["Si", 0.625, 0.125, 0.3218], ["Si", 0.875, 0.375, 0.3218], ["Si", 0.625, 0.625, 0.3218], ["Si", 0.875, 0.875, 0.3218], ["Si", 0.0, 0.0, 0.2758], ["Si", 0.25, 0.25, 0.2758], ["Si", 0.0, 0.5, 0.2758], ["Si", 0.25, 0.75, 0.2758], ["Si", 0.5, 0.0, 0.2758], ["Si", 0.75, 0.25, 0.2758], ["Si", 0.5, 0.5, 0.2758], ["Si", 0.75, 0.75, 0.2758], ["Si", 0.125, 0.375, 0.2298], ["Si", 0.375, 0.125, 0.2298], ["Si", 0.125, 0.875, 0.2298], ["Si", 0.375, 0.625, 0.2298], ["Si", 0.625, 0.375, 0.2298], ["Si", 0.875, 0.125, 0.2298], ["Si", 0.625, 0.875, 0.2298], ["Si", 0.875, 0.625, 0.2298], ["Si", 0.0, 0.25, 0.1839], ["Si", 0.25, 0.0, 0.1839], ["Si", 0.0, 0.75, 0.1839], ["Si", 0.25, 0.5, 0.1839], ["Si", 0.5, 0.25, 0.1839], ["Si", 0.75, 0.0, 0.1839], ["Si", 0.5, 0.75, 0.1839], ["Si", 0.75, 0.5, 0.1839], ["Si", 0.125, 0.125, 0.1379], ["Si", 0.375, 0.375, 0.1379], ["Si", 0.125, 0.625, 0.1379], ["Si", 0.375, 0.875, 0.1379], ["Si", 0.625, 0.125, 0.1379], ["Si", 0.875, 0.375, 0.1379], ["Si", 0.625, 0.625, 0.1379], ["Si", 0.875, 0.875, 0.1379], ["Si", 0.9985, 0.9986, 0.0911], ["Si", 0.2493, 0.2536, 0.0906], ["Si", 0.9949, 0.501, 0.0908], ["Si", 0.25, 0.7542, 0.0927], ["Si", 0.4984, 0.9999, 0.0901], ["Si", 0.7519, 0.2512, 0.0917], ["Si", 0.499, 0.497, 0.0924], ["Si", 0.7488, 0.7536, 0.0899], ["Si", 0.1196, 0.3771, 0.0442], ["Si", 0.3752, 0.1288, 0.0435], ["Si", 0.1277, 0.8772, 0.0447], ["Si", 0.3718, 0.6239, 0.0492], ["Si", 0.6273, 0.3756, 0.0454], ["Si", 0.8733, 0.1249, 0.0445], ["Si", 0.6204, 0.8743, 0.0414], ["Si", 0.8745, 0.6297, 0.0428], ["Si", 0.0176, 0.2286, 0.9988], ["Si", 0.2269, 0.0263, 0.9989], ["Si", 0.0248, 0.7347, 0.9985], ["Si", 0.2272, 0.5267, 0.0027], ["Si", 0.5248, 0.2326, 0.9994], ["Si", 0.7298, 0.0221, 0.9978], ["Si", 0.5071, 0.7232, 0.0002], ["Si", 0.7218, 0.5272, 0.9999], ["O", 0.569, 0.8046, 0.6942], ["O", 0.8146, 0.6509, 0.6201], ["O", 0.5456, 0.5161, 0.7971], ["O", 0.4172, 0.762, 0.7684], ["O", 0.9839, 0.4463, 0.8773], ["O", 0.5244, 0.3388, 0.6819], ["Ta", 0.7629, 0.0649, 0.6845], ["O", 0.3016, 0.4207, 0.7099], ["O", 0.7756, 0.4663, 0.9519], ["O", 0.0173, 0.0137, 0.8848], ["Ta", 0.7443, 0.0061, 0.7943], ["O", 0.6369, 0.0657, 0.7289], ["Zr", 0.652, 0.3196, 0.8209], ["O", 0.0893, 0.4124, 0.6301], ["O", 0.9445, 0.8434, 0.5829], ["Ta", 0.4035, 0.4124, 0.9116], ["Ta", 0.0799, 0.0597, 0.828], ["O", 0.5359, 0.0168, 0.5096], ["Ta", 0.8995, 0.5815, 0.8395], ["Zr", 0.9773, 0.7552, 0.5227], ["Zr", 0.4785, 0.9524, 0.73], ["O", 0.3277, 0.5319, 0.563], ["O", 0.737, 0.3957, 0.6387], ["O", 0.6529, 0.1455, 0.6402], ["O", 0.8727, 0.1179, 0.6121], ["O", 0.009, 0.5869, 0.4941], ["O", 0.4089, 0.066, 0.5987], ["O", 0.7467, 0.9683, 0.8606], ["O", 0.9425, 0.719, 0.7398], ["Zr", 0.7563, 0.2598, 0.5851], ["O", 0.7475, 0.2313, 0.5185], ["O", 0.7696, 0.4499, 0.8539], ["O", 0.4957, 0.4378, 0.5031], ["O", 0.9717, 0.8055, 0.9541], ["O", 0.8708, 0.1912, 0.7026], ["O", 0.2904, 0.5449, 0.7965], ["Zr", 0.4018, 0.1648, 0.8239], ["Ta", 0.6767, 0.7498, 0.6435], ["Ta", 0.4061, 0.4323, 0.7653], ["O", 0.6094, 0.1211, 0.8261], ["O", 0.122, 0.1277, 0.984], ["O", 0.9478, 0.4481, 0.7796], ["Ta", 0.6356, 0.4726, 0.6795], ["O", 0.0756, 0.6152, 0.8264], ["O", 0.0416, 0.2458, 0.8193], ["O", 0.4182, 0.7664, 0.9587], ["O", 0.3314, 0.8799, 0.6886], ["O", 0.3281, 0.8093, 0.8639], ["Zr", 0.3286, 0.696, 0.7024], ["Zr", 0.2669, 0.0033, 0.6423], ["O", 0.2501, 0.3984, 0.8778], ["Ta", 0.9381, 0.519, 0.6142], ["O", 0.4405, 0.0607, 0.8848], ["Zr", 0.4643, 0.9221, 0.5616], ["O", 0.7199, 0.6416, 0.7061], ["O", 0.3794, 0.8692, 0.4849], ["Ta", 0.8706, 0.5609, 0.7354], ["Ta", 0.3983, 0.8926, 0.9131], ["O", 0.0479, 0.9314, 0.6765], ["O", 0.5533, 0.2843, 0.5827], ["Ta", 0.96, 0.2457, 0.7569], ["O", 0.6368, 0.8709, 0.7814], ["O", 0.8366, 0.9669, 0.735], ["Ta", 0.975, 0.9739, 0.6189], ["O", 0.1252, 0.1215, 0.476], ["O", 0.7795, 0.6302, 0.7936], ["O", 0.248, 0.6451, 0.6476], ["Zr", 0.6267, 0.0712, 0.8977], ["O", 0.1904, 0.7436, 0.5133], ["O", 0.801, 0.1995, 0.7897], ["O", 0.6164, 0.6263, 0.9845], ["O", 0.0452, 0.6268, 0.5821], ["O", 0.9529, 0.2788, 0.9513], ["O", 0.4852, 0.2944, 0.952], ["O", 0.9131, 0.9469, 0.8085], ["O", 0.7322, 0.4325, 0.7331], ["O", 0.8044, 0.7555, 0.5024], ["O", 0.8715, 0.7137, 0.8756], ["Ta", 0.1935, 0.3324, 0.6699], ["O", 0.4979, 0.3097, 0.862], ["O", 0.6227, 0.1239, 0.9786], ["O", 0.1927, 0.161, 0.6672], ["O", 0.0777, 0.3252, 0.7202], ["O", 0.5811, 0.6017, 0.638], ["O", 0.1255, 0.6279, 0.9837], ["O", 0.5113, 0.2907, 0.7742], ["O", 0.8812, 0.3992, 0.5748], ["O", 0.3177, 0.84, 0.5898], ["O", 0.9369, 0.519, 0.6802], ["O", 0.1276, 0.0159, 0.5966], ["O", 0.7862, 0.992, 0.9471], ["O", 0.7892, 0.9107, 0.6524], ["Zr", 0.2466, 0.7353, 0.8065], ["Zr", 0.8904, 0.8912, 0.9022], ["O", 0.2901, 0.3147, 0.795], ["O", 0.3015, 0.4638, 0.9619], ["O", 0.8807, 0.3842, 0.4734], ["O", 0.2864, 0.2744, 0.5106], ["O", 0.9943, 0.924, 0.4975], ["Zr", 0.0126, 0.8857, 0.7447], ["Ta", 0.4829, 0.2125, 0.6396], ["Ta", 0.8502, 0.3636, 0.9097], ["O", 0.6239, 0.623, 0.4731], ["O", 0.5711, 0.904, 0.9192], ["O", 0.4264, 0.0919, 0.6821], ["O", 0.7441, 0.2379, 0.8902], ["O", 0.4798, 0.5479, 0.8996], ["O", 0.4809, 0.5673, 0.7198], ["Zr", 0.396, 0.3676, 0.551], ["O", 0.2821, 0.9731, 0.9513], ["O", 0.0426, 0.0914, 0.7593], ["O", 0.5952, 0.8331, 0.5958], ["O", 0.3386, 0.3105, 0.6223], ["Zr", 0.1484, 0.4214, 0.827], ["Zr", 0.5971, 0.6793, 0.7638], ["Zr", 0.2321, 0.6697, 0.5815], ["O", 0.3971, 0.0308, 0.7798], ["O", 0.2321, 0.1058, 0.8451], ["O", 0.1382, 0.8995, 0.8012], ["O", 0.1857, 0.7344, 0.7412]]}, "definitions": "The barrier for holes is the channel's valence edge less the insulator's, and that for electrons is the insulator's conduction edge less the channel's. By our own rule, the glass's valence edge passes over one filled level for every 20 anions, which in oxides usually puts it 0.2 to 0.7 eV under the highest, and with nitrogen can put it further. Its conduction edge passes over up to as many empty levels that are spread over fewer than ten atoms.", "run_times": ["r²SCAN and HSE06 on the channel's crystal in our DFT code (8 atoms): 26 s on 16 vCPUs (Intel Xeon).", "melt, quench and vibrations of the glass with PET-MAD, 6 runs (104 atoms): 978 to 2,252 s each on 4 vCPUs (AMD EPYC, Intel Xeon).", "r²SCAN relaxation of the glass in our DFT code, 6 runs (104 atoms): 138 to 628 s each on 16 vCPUs (AMD EPYC, Intel Xeon).", "levels of the glass in our DFT code, once with HSE06 and twice with dielectric-dependent PBE0, 6 runs (104 atoms): 210 to 450 s each on 16 vCPUs (AMD EPYC).", "melt and quench of the insulator on the channel with PET-MAD, 10 runs (208 atoms): 458 to 1,160 s each on 16 vCPUs (AMD EPYC, Intel Xeon).", "r²SCAN relaxation of the stack in our DFT code, 10 runs (208 atoms): 94 to 381 s each on 16 vCPUs (AMD EPYC, Intel Xeon)."]}